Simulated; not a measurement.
{"series": "Reduction of Cu(II) with only water's ligands, at a net charge of q, to Cu(I), with no proton", "what_changes": "the net charge q, by protons", "about": "These values are gathered from the members' own records, and the series may have further members that aren't given here. A pair of members is compared in the methods that have both. The methods disagree on it if two put it in opposite orders, each by more than any stated margin, and it's otherwise too close to tell if one is within that margin. Signs are counted likewise. A percentage is null where the mean size is within the margin. Agreement between methods doesn't show that they're right.", "quantities": [{"quantity": "standard potential against the hydrogen electrode, in V, with 12 outer waters", "methods_and_checks": ["Single points in def2-TZVPD and SMD water, with any CCSD(T) in a local approximation (DLPNO) and near its basis limit, on B3LYP-D4's structures and vibrations of the lowest forms that a learned potential proposed, at 25 °C. Any CCSD(T) has ωB97M-V's outer waters. All methods share their arrangements, which scatter by about 6 kJ/mol a solute, so small differences between members may be chance. Against 76 potentials that were measured, or follow from measured constants, ωB97M-V's values with 12 outer waters were 0.20 V off on average (34% of their mean size), with a mean error of +0.12. The other methods' average misses were: PBE0-D3(BJ) 0.19, r²SCAN-D4 0.31, CCSD(T) 0.08 (on 12). Between like-charged cases that differ only in the ion or the ligand, the 104 changes were off by 35% of their measured mean size, and 96% of the 83 of 0.2 V or more had the right sign. Within one oxidation state, the 46 changes were off by 14% of their measured mean size, and 100% of the 35 of 0.2 V or more had the right sign. The check of ωB97M-V, whose marks were 0.3 V, 50% and 85%, was passed."], "members": [{"member": "q = +2", "note": "[Cu(H₂O)₆]²⁺ + e⁻ ⇌ [Cu(H₂O)₄]⁺ + 2 H₂O.", "ωB97M-V": 0.24, "PBE0-D3(BJ)": 0.37, "r²SCAN-D4": 0.07}, {"member": "q = +1", "note": "[Cu(OH)(H₂O)₅]⁺ + e⁻ ⇌ [Cu(OH)(H₂O)] + 4 H₂O.", "ωB97M-V": 0.05, "PBE0-D3(BJ)": 0.25, "r²SCAN-D4": -0.04}, {"member": "q = 0", "note": "[Cu(OH)₂(H₂O)₃] + e⁻ ⇌ [Cu(OH)₂]⁻ + 3 H₂O.", "ωB97M-V": -0.06, "PBE0-D3(BJ)": 0.09, "r²SCAN-D4": -0.2}], "agreement": {"margin": 0.05, "all methods": {"on_each_member's_sign": {"agree": 1, "disagree": 1, "too_close_to_tell": 1}, "on_each_pair's_order": {"agree": 3, "disagree": 0}}, "PBE0-D3(BJ) against ωB97M-V": {"on_each_member's_sign": {"agree": 1, "disagree": 1, "too_close_to_tell": 1}, "on_each_pair's_order": {"agree": 3, "disagree": 0}, "mean_difference": 0.16, "mean_absolute_difference_as_percent_of_the_mean_size": 137.1, "mean_absolute_difference_in_changes_between_members_as_percent_of_their_mean_size": 23.3}, "r²SCAN-D4 against ωB97M-V": {"on_each_member's_sign": {"agree": 2, "disagree": 0, "too_close_to_tell": 1}, "on_each_pair's_order": {"agree": 3, "disagree": 0}, "mean_difference": -0.133, "mean_absolute_difference_as_percent_of_the_mean_size": 114.3, "mean_absolute_difference_in_changes_between_members_as_percent_of_their_mean_size": 26.7}}}, {"quantity": "standard potential against the hydrogen electrode, in V, with no outer waters", "methods_and_checks": ["Single points in def2-TZVPD and SMD water, with any CCSD(T) in a local approximation (DLPNO) and near its basis limit, on B3LYP-D4's structures and vibrations of the lowest forms that a learned potential proposed, at 25 °C. Each species' form was chosen by ωB97M-V, allowing for outer waters, and so needn't be its lowest without them, or in another method. Against 76 potentials that were measured, or follow from measured constants, ωB97M-V's values with no outer waters were 0.47 V off on average (83% of their mean size), with a mean error of +0.43. The other methods' average misses were: PBE0-D3(BJ) 0.36, r²SCAN-D4 0.27, LC-ωPBE-D3(BJ) 0.44, CCSD(T) 0.29 (on 12). Between like-charged cases that differ only in the ion or the ligand, the 104 changes were off by 29% of their measured mean size, and 99% of the 83 of 0.2 V or more had the right sign. Within one oxidation state, the 46 changes were off by 18% of their measured mean size, and 100% of the 35 of 0.2 V or more had the right sign. The check of ωB97M-V, whose marks were 0.3 V, 50% and 85%, was missed."], "members": [{"member": "q = +2", "note": "[Cu(H₂O)₆]²⁺ + e⁻ ⇌ [Cu(H₂O)₄]⁺ + 2 H₂O.", "ωB97M-V": 0.74, "PBE0-D3(BJ)": 0.55, "r²SCAN-D4": 0.31, "LC-ωPBE-D3(BJ)": 0.81}, {"member": "q = +1", "note": "[Cu(OH)(H₂O)₅]⁺ + e⁻ ⇌ [Cu(OH)(H₂O)] + 4 H₂O.", "ωB97M-V": 0.6, "PBE0-D3(BJ)": 0.46, "r²SCAN-D4": 0.18, "LC-ωPBE-D3(BJ)": 0.73}, {"member": "q = 0", "note": "[Cu(OH)₂(H₂O)₃] + e⁻ ⇌ [Cu(OH)₂]⁻ + 3 H₂O.", "ωB97M-V": 0.51, "PBE0-D3(BJ)": 0.36, "r²SCAN-D4": 0.17, "LC-ωPBE-D3(BJ)": 0.6}], "agreement": {"margin": 0.05, "all methods": {"on_each_member's_sign": {"agree": 3, "disagree": 0}, "on_each_pair's_order": {"agree": 2, "disagree": 0, "too_close_to_tell": 1}}, "PBE0-D3(BJ) against ωB97M-V": {"on_each_member's_sign": {"agree": 3, "disagree": 0}, "on_each_pair's_order": {"agree": 3, "disagree": 0}, "mean_difference": -0.16, "mean_absolute_difference_as_percent_of_the_mean_size": 25.9, "mean_absolute_difference_in_changes_between_members_as_percent_of_their_mean_size": 21.7}, "r²SCAN-D4 against ωB97M-V": {"on_each_member's_sign": {"agree": 3, "disagree": 0}, "on_each_pair's_order": {"agree": 2, "disagree": 0, "too_close_to_tell": 1}, "mean_difference": -0.397, "mean_absolute_difference_as_percent_of_the_mean_size": 64.3, "mean_absolute_difference_in_changes_between_members_as_percent_of_their_mean_size": 39.1}, "LC-ωPBE-D3(BJ) against ωB97M-V": {"on_each_member's_sign": {"agree": 3, "disagree": 0}, "on_each_pair's_order": {"agree": 3, "disagree": 0}, "mean_difference": 0.0967, "mean_absolute_difference_as_percent_of_the_mean_size": 15.7, "mean_absolute_difference_in_changes_between_members_as_percent_of_their_mean_size": 26.1}}}]}